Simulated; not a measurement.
{"formula": "CaSe", "space_group": "Fm-3m", "property": "the optical frequencies, with the atoms that move in each", "method": {"name": "lattice dynamics at Γ, starting from the crystal as relaxed in optB88-vdW", "program": "VASP 6.6.1", "run_in": "optB88-vdW", "as_run": ["VASP calculated the vibrations at Γ from displacements in optB88-vdW, for the relaxed crystal."], "in_general": "The harmonic frequencies at the zone centre of the primitive cell are calculated in the ground state's own method and magnetic order, for a metal or an insulator. They leave out the longitudinal shift, anharmonicity and the rest of the zone, so they can't show that a crystal is stable. Against 15 or more crystals' measurements, r²SCAN's and HSE06's highest frequency was typically 2 or 3% off, more if soft. Our DFT code gives the force constants, or VASP the forces on displaced atoms, from which our own scripts take them. The scripts impose the crystal's symmetry and the acoustic sum rule, and find the modes."}, "notes": ["VASP calculated the vibrations at Γ from displacements in optB88-vdW, for the relaxed crystal."], "structure": {"cell": {"a": 5.918}, "sites": [["Ca", "4a", 0, 0, 0], ["Se", "4b", 0.5, 0.5, 0.5]], "relaxed_in": "optB88-vdW", "starting_structure": "a measured one from the Crystallography Open Database"}, "values": {"lowest_optical_vibration_at_Γ_in_cm⁻¹": 180, "highest_vibration_at_Γ_without_the_longitudinal_shift_in_cm⁻¹": 180}, "notes_on_the_results": {"notes": ["Optical vibrations at Γ in cm⁻¹: 180 (×3). Its kinetic energy is 66% Ca and 34% Se. In a polar crystal these are the transverse frequencies.", "Each element's frequency in cm⁻¹, if one of its atoms moved in every primitive cell, all in step, with the other atoms held, as a root mean square over sites and directions: Ca 146 and Se 104. The root mean square of all the frequencies at Γ, with the three acoustic ones as zero, is 127 cm⁻¹."]}, "run_times": {"this_calculation": ["VASP, optB88-vdW forces in one displaced cell for Γ phonons, 2 runs (2 atoms, 7×7×7 k-mesh): 24 to 35 s each on 16 vCPUs (AMD EPYC)."]}}